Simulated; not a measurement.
{"formula": "Sr5As3H", "space_group": "P6_3/mcm", "property": "electronic permittivity and Born charges", "method": {"name": "HSE06 perturbation theory, with the ions held, on the structure from r²SCAN+rVV10", "program": "dft", "known_error": "In our tests of HSE06 on 19 crystals without moments, the electronic permittivity was typically 2% from the measured one, and at worst 35% too low."}, "notes": ["The indices and the reflectance, at normal incidence, hold well below the gap and above the vibrations, and the polarisability is by Clausius and Mossotti's relation. A single permittivity is a mean over directions, and the single index and the reflectance follow from the mean electronic permittivity. The principal indices are listed lowest first, and the birefringence is their spread.", "Tensors have x along a and y in the plane of a and b, and a Born tensor is that of the atom at its site's listed position, with a row for each direction of the field. An element's sites are numbered in the structure's order.", "The structure's stability wasn't tested in HSE06."], "caution": "Some of these results are doubtful; see the notes after them.", "structure": {"cell": {"a": 8.932, "c": 7.053}, "sites": [["Sr", "4d", "1/3", "2/3", 0], ["Sr", "6g", 0.249, 0, 0.25], ["As", "6g", 0.6083, 0, 0.25], ["H", "2b", 0, 0, 0]], "relaxed_in": "r²SCAN+rVV10", "starting_structure": "a measured one from the Crystallography Open Database"}, "values": {"electronic_permittivity": 7.66, "refractive_index": 2.77, "principal_refractive_indices": [2.733, 2.733, 2.833], "birefringence": 0.099, "reflectance_below_the_gap": 0.22, "electronic_polarisability_Å3_per_formula_unit": 40.1, "electronic_permittivity_tensor": [[7.47, 0, 0], [0, 7.47, 0], [0, 0, 8.02]], "born_charges_e": [{"site": "Sr1", "mean": 2.22, "tensor": [[2.31, 0, 0], [0, 2.31, 0], [0, 0, 2.04]]}, {"site": "Sr2", "mean": 2.15, "tensor": [[1.98, 0, 0], [0, 2.5, 0], [0, 0, 1.98]]}, {"site": "As", "mean": -3.19, "tensor": [[-2.99, 0, 0], [0, -3.68, 0], [0, 0, -2.91]]}, {"site": "H", "mean": -1.33, "tensor": [[-1.34, 0, 0], [0, -1.34, 0], [0, 0, -1.29]]}]}, "ground_state": {"method": "r²SCAN+rVV10", "program": "dft", "energy_above_hull_meV_per_atom": 0, "magnetic_order": "none"}, "notes_on_the_results": {"notes": ["Those differ slightly, which adds to the error of any difference between the runs, and can by itself fail a check.", "The field's k-mesh was a little too coarse. So HSE06's response is corrected by two thirds of the change that r²SCAN shows from that mesh to a converged one, since HSE06's electronic permittivity changed by about that share in our tests. Uncorrected, the mean electronic permittivity is 7.55.", "Where the gap without exact exchange is narrow or closed, as it is here, HSE06's electronic permittivity can be far off.", "The remaining notes are on the crystal's structure and ground state.", "At its size, the gap in r²SCAN+rVV10 is typically 20 to 40% too narrow, by our tests, and can be under half the real one."]}, "run_times": {"this_property": ["HSE06 single point (18 atoms, 3×3×3 k-mesh): 25 s on 16 vCPUs (AMD EPYC).", "HSE06 DFPT permittivity and Born charges with their ground state (18 atoms, 3×3×3 k-mesh): 15 min on 32 vCPUs (AMD EPYC).", "r²SCAN DFPT permittivity and Born charges with their ground state (18 atoms, 3×3×3 k-mesh): 77 s on 16 vCPUs (AMD EPYC).", "r²SCAN DFPT permittivity and Born charges with their ground state (18 atoms, 80 k-points, further k-points of its own for the field's response): 72 s on 16 vCPUs (AMD EPYC).", "Together these used 8.8 vCPU-hours."]}}